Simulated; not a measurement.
{"formula": "C11H12N4S2", "space_group": "P-1", "property": "spin–orbit splittings at the band edges", "method": {"name": "r²SCAN with spin–orbit coupling", "program": "dft", "known_error": "In our tests on 11 semiconductors with no atom heavier than tellurium, r²SCAN's split-off energies were typically 5% under the measured ones (in Carrier and Wei, arXiv:cond-mat/0403409), while its gaps are usually too narrow, and its spin splittings have had only one test against measurement (Sakano et al., arXiv:1205.3005)."}, "notes": ["The bands, and so the gap, were made self-consistent with spin–orbit coupling, with no atom moved.", "The crystal has an inversion, which with time reversal keeps every level twofold, so no band's spins are split.", "Coordinates of k are in the reciprocal axes of the conventional cell.", "The remaining notes are on the crystal's structure and ground state.", "In a crystal of molecules, the gap in r²SCAN+rVV10 was typically 35 to 45% narrower than by G₀W₀ in our tests."], "values": {"r²SCAN_gap_without_the_coupling_eV": 2.12, "r²SCAN_gap_with_the_coupling_eV": 2.12, "valence_top_at": "near k = (0.08, −0.08, 0.17)", "conduction_bottom_at": "near k = (0.5, 0.21, 0.04)", "valence_spin_splitting_meV": 0, "valence_spin_splitting_coefficient_α_eV_Å": 0, "conduction_spin_splitting_meV": 0, "conduction_spin_splitting_coefficient_α_eV_Å": 0}, "structure": {"cell": {"a": 7.522, "b": 9.583, "c": 9.315, "alpha": 75.97, "beta": 71.97, "gamma": 68.54}, "sites": [["C", "2i", 0.0391, 0.0837, 0.2355], ["C", "2i", 0.0754, 0.6886, 0.5642], ["C", "2i", 0.0594, 0.8323, 0.1844], ["C", "2i", 0.1233, 0.9597, 0.1476], ["C", "2i", 0.1427, 0.7194, 0.0928], ["C", "2i", 0.2754, 0.9694, 0.0163], ["C", "2i", 0.2669, 0.4686, 0.9028], ["C", "2i", 0.294, 0.7306, 0.9612], ["C", "2i", 0.3364, 0.7698, 0.4559], ["C", "2i", 0.3611, 0.8566, 0.9252], ["C", "2i", 0.4629, 0.8662, 0.4187], ["H", "2i", 0.0575, 0.1768, 0.714], ["H", "2i", 0.0888, 0.1824, 0.1871], ["H", "2i", 0.0917, 0.6215, 0.125], ["H", "2i", 0.1152, 0.5264, 0.8937], ["H", "2i", 0.201, 0.511, 0.4325], ["H", "2i", 0.2722, 0.4151, 0.0197], ["H", "2i", 0.3251, 0.0681, 0.9862], ["H", "2i", 0.339, 0.384, 0.8258], ["H", "2i", 0.3762, 0.9853, 0.3974], ["H", "2i", 0.4186, 0.166, 0.6817], ["H", "2i", 0.4786, 0.8654, 0.8239], ["H", "2i", 0.5283, 0.8521, 0.5131], ["N", "2i", 0.0874, 0.9223, 0.6349], ["N", "2i", 0.1567, 0.798, 0.5611], ["N", "2i", 0.2159, 0.5999, 0.4659], ["N", "2i", 0.3751, 0.6485, 0.3973], ["S", "2i", 0.148, 0.3297, 0.3433], ["S", "2i", 0.4074, 0.598, 0.8345]], "relaxed_in": "r²SCAN+rVV10", "starting_structure": "a measured one from the Crystallography Open Database"}, "ground_state": {"method": "r²SCAN+rVV10", "program": "dft", "energy_above_hull_meV_per_atom": 237, "magnetic_order": "none"}, "notes_on_the_results": {"notes": ["Without the coupling, neither edge is a threefold level that lies clear of the other bands, so no split-off energy is given.", "The remaining notes are on the crystal's structure and ground state.", "Its volume ends 6% smaller than in the measured structure from which it began. The calculation leaves out thermal and zero-point expansion."]}, "run_times": {"this_property": ["r²SCAN single point, 2 runs (58 atoms): 8 s (18 k-points) and 20 s (80 k-points) on 16 vCPUs (AMD EPYC).", "r²SCAN single point with band energies, 3 runs (58 atoms, 18 k-points): from 10 s (bands at 15 k-points) to 26 s (bands at 93 k-points) on 16 vCPUs (AMD EPYC), summing to 52 s.", "r²SCAN+SOC single point with band energies (58 atoms, 18 k-points, with a search for the band edges over many further k-points): 25 s on 16 vCPUs (AMD EPYC).", "Together these used 28 vCPU-minutes."]}}